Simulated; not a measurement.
{"formula": "Sr2LaInSe5", "space_group": "Cmc2_1", "property": "refractive index and optical absorption", "method": {"name": "r²SCAN+rVV10 by independent particles, moved to HSE06's gap, without excitons, local fields, phonons or spin–orbit coupling", "program": "dft", "known_error": "In our tests on 54 crystals with direct gaps over 1.2 eV, it missed the refractive index measured below the gap by 3% on average, while Abbe numbers were about a quarter too high, and absorption near the edge was often only half the measured."}, "notes": ["r²SCAN+rVV10 misplaces the f levels of La, so the transitions from or to them are unreliable.", "The onsets share the error of HSE06's gap. In our tests on 150 semiconductors to which it gave 1 to 4 eV, HSE06 missed the measured gap by 0.3 eV on average, and was up to about 1 eV too narrow in ionic ones.", "The remaining notes are on the crystal's structure and ground state.", "The gap in r²SCAN+rVV10 is typically 20 to 30% too narrow, by our tests."], "caution": "Some of these results are doubtful; see the notes after them.", "values": {"refractive_index_at_long_wavelengths": 2.52, "electronic_permittivity": 6.37, "refractive_index_at_589_nm": 2.79, "refractive_index_at_589_nm_by_polarisation": {"along a": 2.79, "along b": 2.72, "along c": 2.85}, "birefringence_at_long_wavelengths": 0.091, "birefringence_at_589_nm": 0.131, "abbe_number": null, "onset_of_direct_absorption_at_1_per_μm_eV": 2.25, "onset_above_band_gap_eV": 0.11, "onset_of_direct_absorption_at_10_per_μm_eV": 3.31, "direct_absorption_at_589_nm_per_μm": 0, "efficiency_of_an_ideal_solar_cell_0.5_μm_thick_by_direct_absorption_percent": 17.2}, "structure": {"cell": {"a": 4.26, "b": 18.636, "c": 12.938}, "sites": [["Sr", "4a", 0, 0.1127, 0], ["Sr", "4a", 0, 0.1277, 0.3663], ["La", "4a", 0, 0.2123, 0.664], ["In", "4a", 0, 0.4541, 0.2388], ["Se", "4a", 0, 0.0463, 0.6223], ["Se", "4a", 0, 0.2888, 0.0062], ["Se", "4a", 0, 0.3193, 0.3234], ["Se", "4a", 0, 0.3677, 0.6802], ["Se", "4a", 0, 0.4933, 0.9181]], "relaxed_in": "r²SCAN+rVV10", "starting_structure": "a calculated one from the Alexandria database"}, "ground_state": {"method": "r²SCAN+rVV10", "program": "dft", "energy_above_hull_meV_per_atom": 39, "magnetic_order": "none"}, "notes_on_the_results": {"notes": ["Every transition is moved up by 0.43 eV, which makes the least direct gap 2.14 eV, as in HSE06. That is also its band gap.", "The transition across r²SCAN+rVV10's least direct gap, at Γ, is allowed: its Kane energy 2|p|²/m is 1.87 eV, as a mean over polarisations (0.00 along a, 3.7 along b and 1.9 along c). That is summed over the 2 transitions within about 0.03 eV of the lowest. Another strong transition lies only 0.14 eV higher, and isn't counted.", "Some polarisation reaches 1 per μm at 2.18 eV, and at 2.30 eV all of them do, a spread of 0.12 eV. By axis, it is first reached at 2.30 eV along a, 2.18 eV along b and 2.23 eV along c.", "Up to 9 eV, the mean ε₂, smoothed by 0.1 eV, has peaks of 8.8 at 4.8 eV and 8.7 at 5.9 eV.", "The mean index rises by 0.2059 from 656 to 486 nm, for an Abbe number of 8.7, which doesn't count, since the crystal absorbs at or near those wavelengths.", "Sunlight (AM1.5G) offers 11.7 mA/cm² above the band gap of 2.14 eV, of which a film 500 nm thick on a mirror, with no reflection at its front, absorbs 10.2. With only the radiative loss of a perfect absorber with that gap, a film's efficiency would be 17.2%.", "Spin–orbit coupling, which is left out, narrows the band gap by 0.09 eV, and may move the onsets by as much. The absorption at 589 nm could then be much stronger."]}, "run_times": {"this_property": ["HSE06 single point with band energies (18 atoms, 20 k-points, bands at 3 k-points): 48 s on 16 vCPUs (AMD EPYC).", "r²SCAN+rVV10 single point with independent-particle optics (18 atoms, 40 k-points, 20-point k-mesh for the optics, 259 bands, k·p interpolation between the k-points): 3.2 min on 4 vCPUs (AMD EPYC).", "r²SCAN+rVV10 single point with independent-particle optics (18 atoms, 40 k-points, 1 k-point for the optics, 78 empty bands): 92 s on 4 vCPUs (AMD EPYC).", "Together these used 32 vCPU-minutes."]}}